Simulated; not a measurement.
{"formula": "Ga2Al4O9", "space_group": "P-3c1", "property": "Raman spectrum", "method": {"name": "harmonic modes at Γ, from force constants, Born charges and Raman tensors by perturbation theory in r²SCAN, with Placzek's formula for a powder's areas at 532 nm and 300 K, off resonance", "program": "The DFT code, with our own scripts for the modes, their symmetries and their areas", "known_error": "In our tests on 40 insulators, half of 110 measured Raman lines were met within 1.4%, and nine in ten within 7%; the line of largest area was the one that is measured strongest in 8 of 10 crystals (whose spectra we took from memory), and no efficiency was set against a measured one."}, "notes": ["Strongest means of largest area. Widths aren't calculated, and a narrow line may stand taller.", "Only a few kinds of bond are examined in naming a mode's motion, so it may also stretch others.", "The remaining notes are on the crystal's structure and ground state.", "The gap in r²SCAN is typically 20 to 30% too narrow, by our tests."], "caution": "Some of these results are doubtful; see the notes after them.", "structure": {"cell": {"a": 4.835, "c": 13.152}, "sites": [["Ga", "4c", 0, 0, 0.1448], ["Al", "4d", "1/3", "2/3", 0.018], ["Al", "4d", "1/3", "2/3", 0.3142], ["O", "6f", 0.3159, 0, 0.25], ["O", "12g", 0.0275, 0.3713, 0.918]], "relaxed_in": "r²SCAN", "starting_structure": "a calculated one from the Alexandria database"}, "values": {"lines_allowed_by_symmetry": 22, "strongest_line_cm-1": 755, "strongest_line_percent_of_area": 27, "strongest_line_efficiency_1e-9_per_cm_per_sr": 9.5, "total_efficiency_1e-9_per_cm_per_sr": 35, "lines": [{"frequency_cm-1": 127, "symmetry": "Eg", "area_percent_of_strongest": 2, "kinetic_energy_and_motion": "Ga 45%, O 30%, Al 25%"}, {"frequency_cm-1": 198, "symmetry": "Eg", "area_percent_of_strongest": 9, "kinetic_energy_and_motion": "Ga 83%"}, {"frequency_cm-1": 247, "symmetry": "A1g", "area_percent_of_strongest": 14, "kinetic_energy_and_motion": "Ga 74%, Al 24%"}, {"frequency_cm-1": 327, "symmetry": "Eg", "area_percent_of_strongest": 2, "kinetic_energy_and_motion": "Ga 46%, O 35%, Al 19%; stretches Ga–O"}, {"frequency_cm-1": 337, "symmetry": "A1g", "area_percent_of_strongest": 14, "kinetic_energy_and_motion": "Al 77%, Ga 16%"}, {"frequency_cm-1": 356, "symmetry": "Eg", "area_percent_of_strongest": 3, "kinetic_energy_and_motion": "O 81%"}, {"frequency_cm-1": 360, "symmetry": "Eg", "area_percent_of_strongest": 4, "kinetic_energy_and_motion": "O 89%"}, {"frequency_cm-1": 403, "symmetry": "Eg", "area_percent_of_strongest": "<1", "kinetic_energy_and_motion": "O 74%, Al 22%"}, {"frequency_cm-1": 419, "symmetry": "Eg", "area_percent_of_strongest": 3, "kinetic_energy_and_motion": "O 59%, Al 40%"}, {"frequency_cm-1": 441, "symmetry": "A1g", "area_percent_of_strongest": 12, "kinetic_energy_and_motion": "Al 59%, O 38%"}, {"frequency_cm-1": 442, "symmetry": "Eg", "area_percent_of_strongest": 2, "kinetic_energy_and_motion": "O 56%, Al 39%; stretches Al–O"}, {"frequency_cm-1": 474, "symmetry": "Eg", "area_percent_of_strongest": 3, "kinetic_energy_and_motion": "Al 55%, O 44%; stretches Al–O"}, {"frequency_cm-1": 520, "symmetry": "Eg", "area_percent_of_strongest": "<1", "kinetic_energy_and_motion": "O 65%, Al 34%; stretches Al–O"}, {"frequency_cm-1": 522, "symmetry": "A1g", "area_percent_of_strongest": 24, "kinetic_energy_and_motion": "O 67%, Al 30%"}, {"frequency_cm-1": 533, "symmetry": "Eg", "area_percent_of_strongest": 12, "kinetic_energy_and_motion": "Al 63%, O 35%"}, {"frequency_cm-1": 538, "symmetry": "Eg", "area_percent_of_strongest": 4, "kinetic_energy_and_motion": "Al 63%, O 35%"}, {"frequency_cm-1": 605, "symmetry": "A1g", "area_percent_of_strongest": 57, "kinetic_energy_and_motion": "O 99%; stretches Ga–O"}, {"frequency_cm-1": 643, "symmetry": "Eg", "area_percent_of_strongest": 4, "kinetic_energy_and_motion": "O 91%; stretches Al–O"}, {"frequency_cm-1": 651, "symmetry": "A1g", "area_percent_of_strongest": 76, "kinetic_energy_and_motion": "O 98%; stretches Al–O"}, {"frequency_cm-1": 712, "symmetry": "Eg", "area_percent_of_strongest": 4, "kinetic_energy_and_motion": "O 97%; stretches Al–O and Ga–O"}, {"frequency_cm-1": 729, "symmetry": "Eg", "area_percent_of_strongest": 21, "kinetic_energy_and_motion": "O 97%; stretches Al–O and Ga–O"}, {"frequency_cm-1": 755, "symmetry": "A1g", "area_percent_of_strongest": 100, "kinetic_energy_and_motion": "O 88%; stretches Al–O and Ga–O"}], "optical_modes_by_where_symmetry_allows_them": {"Raman": "7A1g + 15Eg", "infrared": "7A2u + 14Eu", "neither Raman nor infrared": "7A1u + 8A2g"}, "mean_electronic_permittivity": 3.35}, "ground_state": {"method": "r²SCAN", "program": "dft", "energy_above_hull_meV_per_atom": 14, "magnetic_order": "none"}, "notes_on_the_results": {"notes": ["The line at 651 cm⁻¹ is 76% as strong as the strongest, so the calculation's error could make them change places.", "In the vibration at 755 cm⁻¹, with the largest move of an atom taken as 0.1 Å, the first-order changes of length include −0.07 to +0.07 Å for Al–O (1.86 to 1.99 Å long, and changing most at 1.86) and −0.09 to 0.00 Å for Ga–O (1.92 to 2.06 Å long, and changing most at 1.92).", "For the three strongest lines, the sites with at least 15% of the kinetic energy are: O2 (87%) in the A1g line at 755 cm⁻¹; O2 (86%) in the A1g line at 651 cm⁻¹; O1 (79%) and O2 (20%) in the A1g line at 605 cm⁻¹. An element's sites are numbered in the structure's order.", "A separate calculation of its harmonic spectrum, by frozen waves, found no imaginary mode at its own wavevectors."]}, "run_times": {"this_property": ["r²SCAN DFPT Γ-point phonons, permittivity and Born charges with their ground state (30 atoms, 50 k-points, further k-points of its own for the field's response): 38 s on 16 vCPUs (AMD EPYC).", "r²SCAN DFPT Raman tensors and χ⁽²⁾ with their ground state (30 atoms, 32 k-points, further k-points of its own for the field's response): 58 s on 16 vCPUs (AMD EPYC).", "Together these used 26 vCPU-minutes."]}}